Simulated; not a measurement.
{"formula": "Ce3CuSnS7", "space_group": "P6_3", "property": "spontaneous polarisation and its reversal", "method": {"name": "r²SCAN, with a search for a non-polar structure from which the Berry phase could be followed, at 0 K", "program": "The DFT code, with our own scripts for that search", "known_error": "The error of these figures isn't known, since our tests against measurement counted no such run."}, "notes": ["Of four far references that were found, DFT was given only the two that a learned potential, PET-OMat, chose after relaxing each itself. No value here is the potential's.", "References were sought only in the crystal's primitive cell. An antipolar order that needs a larger cell wasn't tried, and could lie far lower, even below the crystal.", "The search can miss a real ferroelectric, as in our tests it did NaNO₂, which reverses by turning its groups.", "The values leave out spin–orbit coupling.", "The remaining notes are on the crystal's structure and ground state.", "r²SCAN leaves the 4f electron of trivalent Ce at the Fermi level, which can make an insulator a metal. A partly filled 4f shell has several states in r²SCAN, and a calculation can end in one that is up to 0.1 eV per atom above the lowest.", "r²SCAN can choose the wrong magnetic order, or give one to a crystal that really has none."], "caution": "Some of these results are doubtful; see the notes after them.", "values": {"spontaneous_polarisation_μC_per_cm2": null, "switching_barrier_upper_bound_meV_per_atom": null, "polar_well_depth_upper_bound_meV_per_atom": null, "ideal_switching_field_upper_bound_MV_per_cm": null}, "structure": {"cell": {"a": 10.198, "c": 6.165}, "sites": [["Ce", "6c", 0.1392, 0.3579, 0], ["Cu", "2a", 0, 0, 0.0661], ["Sn", "2b", "1/3", "2/3", 0.4273], ["S", "2b", "1/3", "2/3", 0.8114], ["S", "6c", 0.089, 0.5713, 0.261], ["S", "6c", 0.0998, 0.2509, 0.5462]], "relaxed_in": "r²SCAN", "starting_structure": "a calculated one from the Materials Project"}, "ground_state": {"method": "r²SCAN", "program": "dft", "energy_above_hull_meV_per_atom": 0, "magnetic_order": "ferromagnetic", "kind_of_order_is_decided_in_this_method": false}, "notes_on_the_results": {"notes": ["Those differ slightly, which adds to the error of any difference between the runs, and can by itself fail a check.", "This run failed a check, so its figures are only in these notes, as calculated, and aren't given as values. The non-polar structure that was found is so distant that, without a firm path to it, it says little of the polar well.", "No polarisation or barrier is given. The reference is a non-polar structure halfway to the reversed crystal, but it came out with no gap, or one under 0.15 eV, which in a magnet may be a failing of the calculation. Each atom is taken straight to a nearby place of its kind in the reversed copy, so routes on which a group turns far, and most on which layers slide, aren't tried.", "Relaxed with its symmetry held, the reference has space group P-1, and came out 161 meV per atom above the crystal.", "With its own axes and origin, it has a = 5.931 Å, b = 9.84 Å, c = 10.086 Å, alpha = 115.02°, beta = 91.33° and gamma = 90.52°, with Ce at 2i (0.2394, 0.165, 0.8424), Ce at 2i (0.2561, 0.6371, 0.3542), Ce at 2i (0.3071, 0.1912, 0.2942), Cu at 2i (0.2563, 0.0034, 0.4937), Sn at 2i (0.1717, 0.7021, 0.9224), S at 1a (0, 0, 0), S at 1c (0, 0.5, 0), S at 1d (0.5, 0, 0), S at 1h (0.5, 0.5, 0.5), S at 2i (0.0201, 0.599, 0.671), S at 2i (0.2469, 0.251, 0.6075), S at 2i (0.2469, 0.8771, 0.6304), S at 2i (0.2614, 0.8716, 0.2519) and S at 2i (0.4359, 0.3693, 0.12).", "Another reference, in space group P6_3/mmc, lies 214 meV per atom above the crystal. It gives no polarisation, since it came out with no gap, or one under 0.15 eV, which in a magnet may be a failing of the calculation.", "The lowest reference did relax, but we give no depth for the polar well where a calculation on its route failed or is in doubt.", "The search found only far references, which take a large shear, or a shift of over 1.2 Å for some atom or 0.56 Å as a root mean square. A real crystal may well not switch by so long a route.", "The remaining notes are on the crystal's structure and ground state.", "The magnetic order is undecided, since the lowest states are too close to rank with confidence.", "Beside the open 4f shell of trivalent Ce, the gap in r²SCAN usually opens at the 4f levels, and one of this size was typically a third of HSE06's in our tests."]}, "run_times": {"this_property": ["The learned potential PET-OMat, screening of polarisation-switching paths (24 atoms, 4 paths): 30 s on 4 vCPUs (AMD EPYC).", "r²SCAN relaxation, 2 runs (24 atoms, spin-polarised): 3.1 min (80 k-points, 7 steps) and 7.3 min (45 k-points, 20 steps) on 16 vCPUs (AMD EPYC).", "r²SCAN single point (24 atoms, 180 k-points, spin-polarised): 3.1 min on 16 vCPUs (AMD EPYC).", "r²SCAN relaxation, 2 runs (24 atoms, spin-polarised): 11 min (45 k-points, 14 steps) and 26 min (112 k-points, 16 steps) on 16 vCPUs (AMD EPYC).", "r²SCAN relaxation (24 atoms, 225 k-points, spin-polarised, 5 steps): 11 min on 32 vCPUs (AMD EPYC).", "r²SCAN relaxation, with its SCF unconverged (24 atoms, 225 k-points, spin-polarised): 6.1 min on 16 vCPUs (AMD EPYC).", "Together these used 21 vCPU-hours."]}}